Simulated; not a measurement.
{"formula": "NbIrSn", "space_group": "F-43m", "property": "Seebeck coefficient against doping and temperature", "of": {"carriers": "electrons"}, "method": {"name": "Boltzmann equation at a constant relaxation time, on HSE06's bands with spin–orbit coupling, as our own script fitted them to its levels and r²SCAN's", "program": "The DFT code and BoltzTraP2 26.3.1", "known_error": "In our tests on 16 doped crystals with gaps under 1 eV in r²SCAN, it missed 66 measured coefficients by 20 μV/K in the median, and nine in ten by under 70."}, "notes": ["BoltzTraP2 interpolated the bands from 155 k-points that symmetry leaves distinct, and misses further points near the edges by about 1 meV.", "In an intermetallic compound of a transition metal, HSE06 can make the gap far too wide.", "Each mass is that of one parabolic band with as many electrons and the same conductivity or Seebeck coefficient.", "While one sign of carrier conducts, the coefficient depends on how the relaxation time changes with energy, and not on its length. The second set of values has scattering in proportion to the density of states, which in doped crystals missed measurements by more, nearly always falling short, and sometimes had the wrong sign.", "Doping only moves the Fermi level in the static crystal's bands, which is crude at 10²¹ per cm³. Phonon drag and polarons are left out, and whether the crystal can be so doped or so heated isn't calculated.", "The remaining notes are on the crystal's structure and ground state.", "In an intermetallic compound, boride, carbide or silicide of a transition metal, the gap in r²SCAN can be too wide as well as too narrow."], "caution": "Some of these results are doubtful; see the notes after them.", "values": {"net_doping_per_cm3": [1e+18, 1e+19, 1e+20, 1e+21], "seebeck_coefficient_microvolt_per_K": {"300 K": [-437, -244, -88, -28], "600 K": [-532, -336, -157, -59], "900 K": [-589, -397, -211, -91]}, "seebeck_coefficient_with_scattering_by_density_of_states_microvolt_per_K": {"300 K": [-382, -193, -51, -2], "600 K": [-472, -277, -102, -1], "900 K": [-525, -329, -143, -9]}, "conductivity_over_relaxation_time_1e18_per_ohm_m_s": {"300 K": [0.097, 0.96, 8.8, 60], "600 K": [0.088, 0.87, 8.2, 58], "900 K": [0.08, 0.79, 7.5, 54]}, "undoped_seebeck_coefficient_microvolt_per_K": {"900 K": -308}, "undoped_seebeck_coefficient_with_scattering_by_density_of_states_microvolt_per_K": {"900 K": -684}, "undoped_conductivity_over_relaxation_time_1e18_per_ohm_m_s": {"900 K": 0.0087}, "undoped_carriers_of_each_sign_per_cm3": {"900 K": 8e+16}, "fermi_level_above_the_conduction_band_bottom_eV": {"300 K": [-0.07, 0.0, 0.11, 0.41], "600 K": [-0.19, -0.07, 0.08, 0.4], "900 K": [-0.34, -0.16, 0.04, 0.37]}, "conductivity_mass_in_electron_masses": {"300 K": [0.29, 0.29, 0.32, 0.47], "600 K": [0.32, 0.32, 0.34, 0.49], "900 K": [0.36, 0.36, 0.38, 0.52]}, "seebeck_mass_in_electron_masses": {"300 K": [0.64, 0.65, 0.67, 0.92], "600 K": [0.67, 0.68, 0.7, 0.99], "900 K": [0.73, 0.73, 0.76, 1.1]}, "highest_power_factor_over_relaxation_time_1e10_W_per_m_K2_s": {"300 K": 7.4, "600 K": 20, "900 K": 45}, "doping_at_that_power_factor_per_cm3": {"300 K": 4e+19, "600 K": 1e+20, "900 K": 1e+21}, "seebeck_coefficient_at_that_power_factor_microvolt_per_K": {"300 K": -134, "600 K": -132, "900 K": -91}, "with_a_coefficient_of_at_least_100_microvolt_per_K": {"highest_power_factor_over_relaxation_time_1e10_W_per_m_K2_s": {"900 K": 43}, "doping_at_that_power_factor_per_cm3": {"900 K": 7e+20}, "seebeck_coefficient_at_that_power_factor_microvolt_per_K": {"900 K": -100}}, "gap_of_these_bands_eV": 1.24}, "structure": {"cell": {"a": 6.202}, "sites": [["Nb", "4a", 0, 0, 0], ["Ir", "4c", 0.25, 0.25, 0.25], ["Sn", "4b", 0.5, 0.5, 0.5]], "relaxed_in": "r²SCAN", "starting_structure": "a calculated one from the Alexandria database"}, "ground_state": {"method": "r²SCAN", "program": "dft", "energy_above_hull_meV_per_atom": 0, "magnetic_order": "none"}, "notes_on_the_results": {"notes": ["The bands are r²SCAN's, corrected by a fit to HSE06's own levels at 58 k-points. Near the edges the fit misses a point that is left out of it by about 4 meV, on average.", "The bands have a gap of 1.24 eV, against a gap of 0.82 eV in r²SCAN with spin–orbit coupling.", "Within 0.3 eV of their bottom, the conduction bands have minima at X (3 valleys). Valleys with a barrier of under 15 meV between them count as one.", "The undoped values hang on the gap, and the coefficient above all on the assumption that electrons and holes have the same relaxation time. At 900 K they hold only for a perfect crystal, since a real one's defects can outnumber so few carriers. At 300 and 600 K the gap is too wide for the sums to give them.", "The highest power factor is sought among the dopings of 10¹⁷ to 10²¹ per cm³ that give the coefficient the carriers' own sign, and leave the Fermi level within 0.5 eV of the gap. At 900 K it is still rising at one of those limits. At 900 K its coefficient is under 100 μV/K in size, so the carriers' own conduction of heat would leave a poor thermoelectric."]}, "run_times": {"this_property": ["r²SCAN+SOC single point with band energies, 5 runs (3 atoms, 7×7×7 k-mesh): from 11 s (bands at 10 k-points) to 33 s (bands at 115 k-points) on 4 vCPUs (Intel Xeon), summing to 87 s.", "Gaussian-process model of a hybrid's correction to the bands, 3 runs: 1 to 2 s each on 4 vCPUs (AMD EPYC), summing to 5 s.", "HSE06+SOC single point with band energies, 2 runs (3 atoms, 5×5×5 k-mesh, light settings): 48 s (bands at 20 k-points) and 63 s (bands at 28 k-points) on 16 vCPUs (Intel Xeon).", "BoltzTraP2, band interpolation and Boltzmann transport (3 atoms, 10 bands, 155 irreducible k-points): 9 s on 4 vCPUs (AMD EPYC).", "BoltzTraP2, band interpolation and search for valleys (3 atoms, 10 bands, 155 irreducible k-points): 6 s on 4 vCPUs (AMD EPYC).", "Together these used 37 vCPU-minutes."]}}